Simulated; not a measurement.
{"formula": "Rh3CuB2", "space_group": "C2/m", "property": "Bader charges", "method": {"name": "r²SCAN, with Bader's analysis of the density", "program": "our DFT code", "known_error": "In our tests on over 100 crystals, our DFT code's and VASP's mean charges of an element differed by 0.01 e in the median, and by about 0.3 e at most, in perchlorates, where our DFT code's match a calculation with all the electrons."}, "notes": ["Sites are numbered by element in the order of the structure's list, and are given only where an element's atoms differ by 0.05 e or more.", "A Bader charge is not an oxidation state: in a salt it's usually smaller, and in an alloy it also counts how the atoms share the space.", "Our own script averages the atoms' charges, and gives any maximum of the density on a bond between two like atoms of a non-metal or metalloid to those atoms.", "Electrons between the atoms, as in an electride, count as an atom's unless the density has a maximum there."], "structure": {"cell": {"a": 10.657, "b": 2.824, "c": 8.889, "beta": 100.86}, "sites": [["Rh", "4i", 0.0089, 0, 0.1675], ["Rh", "4i", 0.1198, 0, 0.4679], ["Rh", "4i", 0.2905, 0, 0.2539], ["Cu", "4i", 0.3396, 0, 0.9743], ["B", "4i", 0.3484, 0, 0.7125], ["B", "4i", 0.4819, 0, 0.3507]], "relaxed_in": "r²SCAN", "starting_structure": "a calculated one, made by putting other elements into a structure from the Materials Project or the Crystallography Open Database and relaxing it with the learned potential PET-OMat"}, "values": {"mean_charges_e": {"Rh": -0.18, "Cu": 0.18, "B": 0.19}, "charges_of_unlike_sites_e": {"Rh1": -0.19, "Rh2": -0.1, "Rh3": -0.26, "B1": 0.15, "B2": 0.22}, "mean_basin_volumes_Å3": {"Rh": 14.1, "Cu": 10.9, "B": 6.2}}, "ground_state": {"method": "r²SCAN", "program": "our DFT code", "energy_above_hull_meV_per_atom": 72, "magnetic_order": "none"}, "run_times": {"this_property": ["Our DFT code, r²SCAN single point with Bader charges (12 atoms, 750 k-points): 29 s on 16 vCPUs (Intel Xeon)."]}}